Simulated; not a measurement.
{"formula": "AgPd(IO3)3", "space_group": "P-1", "property": "an insulator's quasiparticle gap, as photoemission measures it", "method": {"name": "G₀W₀, starting from the crystal as relaxed in r²SCAN", "program": "dft", "settings": {"start": "PBE"}, "as_run": ["G₀W₀ from PBE, by the DFT code, on the structure that r²SCAN relaxed in the DFT code, with the screening's full dependence on frequency and without spin–orbit coupling or phonons."], "by_quantity": ["band gap, least direct gap: G₀W₀ from PBE"], "in_general": "One step of many-body perturbation theory corrects a starting functional's band edges for screened exchange and correlation. Excitons, phonons and spin–orbit coupling, which usually lower absorption edges, are left out. Started from r²SCAN it averaged 0.1 eV above 24 simple solids' measured gaps, and started from HSE06 0.3, scattering by 0.2. From r²SCAN, shallow filled d levels left gaps too narrow, by 1.4 eV in CuCl and 0.5 in ZnO, probably partly because our basis is incomplete. The DFT code calculates the quasiparticle levels. Our own scripts extrapolate them in plane waves and k-points, interpolate the corrections onto the crystal's denser bands, and for heavy atoms may estimate spin–orbit coupling from its effect in r²SCAN.", "caveats": ["One step of GW depends on its start. From PBE it usually leaves gaps too narrow, most with shallow filled d levels, or where it more than doubles PBE's gap."]}, "notes": ["G₀W₀ from PBE, by the DFT code, on the structure that r²SCAN relaxed in the DFT code, with the screening's full dependence on frequency and without spin–orbit coupling or phonons."], "values": {"band_gap_by_G₀W₀_from_PBE_in_eV": 3.15, "least_direct_gap_by_G₀W₀_from_PBE_in_eV": 3.21, "excess_of_the_least_direct_gap_over_the_band_gap_by_G₀W₀_from_PBE_in_eV": 0.06}, "structure": {"cell": {"a": 7.385, "b": 8.078, "c": 8.519, "alpha": 63.18, "beta": 76.7, "gamma": 82.74}, "sites": [["Ag", "2i", 0.3085, 0.164, 0.1635], ["Pd", "1a", 0, 0, 0], ["Pd", "1b", 0, 0, 0.5], ["I", "2i", 0.2588, 0.6448, 0.7632], ["I", "2i", 0.2815, 0.2054, 0.5992], ["I", "2i", 0.3045, 0.7114, 0.2145], ["O", "2i", 0.0817, 0.2222, 0.7703], ["O", "2i", 0.107, 0.861, 0.7236], ["O", "2i", 0.137, 0.2272, 0.438], ["O", "2i", 0.2198, 0.56, 0.0018], ["O", "2i", 0.2724, 0.9329, 0.014], ["O", "2i", 0.3253, 0.4466, 0.5065], ["O", "2i", 0.3319, 0.828, 0.3469], ["O", "2i", 0.4512, 0.3282, 0.8649], ["O", "2i", 0.4781, 0.764, 0.6874]], "relaxed_in": "r²SCAN", "starting_structure": "a measured one from the Crystallography Open Database"}, "notes_on_the_results": {"notes": ["Band gap by G₀W₀: 3.15 eV, indirect, from the zone-boundary point k = (0, 0.5, 0) to the zone-boundary point k = (0.5, 0, 0.5). The least direct gap is 3.21 eV, at the zone-boundary point k = (0.5, 0, 0). Here k is in the reciprocal axes of the conventional cell.", "In PBE, G₀W₀'s two edge states lie 1.57 eV apart. With bare exact exchange in place of PBE's exchange and correlation they would lie 11.6 eV apart, so screening takes back 8.4 eV. The quasiparticles' weights Z are 0.71 at the top and 0.73 at the bottom.", "Convergence: 12 k-points, with the screening and the empty bands cut off at 100 eV, give an unconverged 3.11 eV. Extrapolating the mesh, from 8 and 12 points, changes that by −0.01 eV. Extrapolating the basis, by runs with harder PAW files and cutoffs of up to 260 eV on a coarser mesh, and by a remainder that is fitted to higher cutoffs in small cells, changes it by +0.05 eV. The numerical error is about ±0.06 eV, mostly from the basis."], "on_the_method": {"caveats": ["The numerical error is about ±0.06 eV, mostly from the basis."], "uncertainty_of_the_calculation": {"band gap": "0.06 eV"}}}, "run_times": {"this_calculation": ["G₀W₀@PBE quasiparticle energies with their ground state, 3 runs (28 atoms): from 7.2 min (12 k-points, 1,144 bands, 100 eV screening cutoff) to 13 min (2×2×2 k-mesh, 1,144 bands, 100 eV screening cutoff) on 16 vCPUs, summing to 33 min.", "G₀W₀@PBE quasiparticle energies with their ground state, 2 runs (28 atoms, 2 k-points): 2.2 min (1,144 bands, 100 eV screening cutoff) and 4.6 min (1,220 bands, 105 eV screening cutoff) on 4 vCPUs (AMD EPYC).", "G₀W₀@PBE quasiparticle energies with their ground state (28 atoms, 2 k-points, 4,342 bands, 260 eV screening cutoff): 11 min on 60 vCPUs (AMD EPYC).", "r²SCAN single point with band energies (28 atoms, 3×3×3 k-mesh, bands at 5 k-points): 9 s on 16 vCPUs (AMD EPYC).", "r²SCAN+SOC single point with band energies (28 atoms, 3×3×3 k-mesh, with a search for the band edges over many further k-points): 51 s on 16 vCPUs (AMD EPYC).", "Together these used 20 vCPU-hours."]}}